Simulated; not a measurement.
{"formula": "Mg4AuIn", "space_group": "Pmmm", "property": "plasma frequency and Fermi velocity", "method": {"name": "r²SCAN", "program": "The DFT code and BoltzTraP2 26.3.1", "known_error": "In our tests on 28 metals, its plasma frequencies missed the measured ones by 13% in the median and were mostly too high, most of all in the magnets Fe and FeSn, at 1.7 and 2.6 times the measured."}, "notes": ["BoltzTraP2 interpolated the bands from 1736 irreducible k-points. The sums over the Fermi surface are at 300 K, without spin–orbit coupling. The plasma frequency is Drude's, unscreened. All electrons are taken to have one mean free path λ, which isn't calculated. Correlations that make electrons heavier are left out."], "structure": {"cell": {"a": 3.494, "b": 4.875, "c": 7.82}, "sites": [["Mg", "2q", 0, 0, 0.2772], ["Mg", "2t", 0.5, 0.5, 0.1843], ["Au", "1b", 0.5, 0, 0], ["In", "1g", 0, 0.5, 0.5]], "relaxed_in": "r²SCAN", "starting_structure": "a calculated one from the Alexandria database"}, "values": {"plasma_frequency_eV": 6.04, "rms_fermi_velocity_1e5_m_per_s": 9.46, "resistivity_times_mean_free_path_1e-16_ohm_m2": 13.5, "lowest_plasma_frequency_eV": 5.69, "highest_plasma_frequency_eV": 6.4, "resistivity_times_mean_free_path_along_best_axis_1e-16_ohm_m2": 12.3, "resistivity_times_mean_free_path_along_worst_axis_1e-16_ohm_m2": 14.7}, "ground_state": {"method": "r²SCAN", "program": "dft", "energy_above_hull_meV_per_atom": 89, "magnetic_order": "none"}, "notes_on_the_results": {"notes": ["The plasma frequency is 6.40 eV along a, 6.02 along c and 5.69 along b, with a root mean square of 6.04. On their own k-mesh, these sums have 0.35 states per eV and atom at the Fermi level.", "The resistivity times λ is 12.3 × 10⁻¹⁶ Ω m² along a, 13.6 along c and 14.7 along b, with a harmonic mean of 13.5."]}, "run_times": {"this_property": ["r²SCAN single point with band energies (6 atoms, 336 k-points, bands at 108 k-points): 7 s on 4 vCPUs (AMD EPYC).", "r²SCAN single point with band energies, 6 runs (6 atoms, 336 k-points): from 4 s (bands at 264 k-points) to 11 s (bands at 658 k-points) on 16 vCPUs, summing to 50 s.", "BoltzTraP2, band interpolation and Boltzmann transport, 4 runs (6 atoms, 4 bands): from 9 s (108 irreducible k-points) to 20 s (1,736 irreducible k-points) on 4 vCPUs, summing to 52 s.", "Together these used 17 vCPU-minutes."]}}